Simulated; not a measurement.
{"formula": "Mg4Pd3Sn8", "space_group": "P-4m2", "property": "relaxed structure and formation energy", "method": {"name": "r²SCAN", "program": "dft", "known_error": "On alloys and other crystals with few anions or none in our tests, it missed measured formation enthalpies by 0.05 eV per atom and volumes by 1.5% on average. Its competing phases and elements may have used any of our builds. Put on one zero, their energies agreed within 0.13 meV per atom in nine of ten, but about one magnetic run in fifty ended in another state."}, "notes": ["A learned potential took the relaxation's first steps, and DFT finished it. No distortion of lower symmetry was looked for, except any that an order of spins or orbitals brings, so the crystal may be unstable against one.", "The values with spin–orbit coupling rest on a further run, with no atom moved. All the others leave it out.", "The hull is built from a list of measured and predicted phases of these elements, in the same method. Most of those were relaxed by a learned potential and then loosely by DFT, which in a few left the potential's cell as it was.", "In our tests the cohesive energies of 22 transition metals missed by 0.4 eV per atom on average, and a compound carries its elements' errors in proportion.", "The states at the Fermi level are averaged over about 0.1 eV.", "A label such as Mg1 counts that element's sites, in the structure's order.", "The formation energy is relative to hcp Mg, fcc Pd (ferromagnetic in r²SCAN, unlike the real metal; the moments lower that metal by about 10 meV per Pd atom) and grey Sn.", "Our list of phases has no other structure of this formula, so none was compared.", "r²SCAN puts grey tin, the reference for Sn, about 0.1 eV per atom too far below white tin, the metal (against the real difference in Mehl et al., arXiv:2010.07168). So a metal's formation energy can be about 0.1 eV too high for each Sn atom, as our fit to measured intermetallics also finds, with a wide scatter. That changes its energy above the hull only where elemental Sn is a competing phase."], "structure": {"cell": {"a": 4.372, "c": 17.885}, "sites": [["Mg", "2g", 0, 0.5, 0.0978], ["Mg", "2g", 0, 0.5, 0.5901], ["Pd", "1a", 0, 0, 0], ["Pd", "1b", 0.5, 0.5, 0], ["Pd", "1c", 0.5, 0.5, 0.5], ["Sn", "2e", 0, 0, 0.2862], ["Sn", "2f", 0.5, 0.5, 0.2286], ["Sn", "2g", 0, 0.5, 0.4116], ["Sn", "2g", 0, 0.5, 0.9042]], "relaxed_in": "r²SCAN", "before_relaxation": {"source": "a calculated one from the Alexandria database", "space_group": "P-4m2", "cell": {"a": 4.478, "c": 17.188}, "sites": [["Mg", "2g", 0, 0.5, 0.1012], ["Mg", "2g", 0, 0.5, 0.5942], ["Pd", "1a", 0, 0, 0], ["Pd", "1b", 0.5, 0.5, 0], ["Pd", "1c", 0.5, 0.5, 0.5], ["Sn", "2e", 0, 0, 0.2723], ["Sn", "2f", 0.5, 0.5, 0.2396], ["Sn", "2g", 0, 0.5, 0.409], ["Sn", "2g", 0, 0.5, 0.9028]]}}, "values": {"formation_energy_eV_per_atom": -0.245, "energy_above_hull_meV_per_atom": 111, "cohesive_energy_eV_per_atom": 3.26, "band_gap_eV": 0.0, "states_at_fermi_level_per_eV_per_atom": 0.43, "unenhanced_sommerfeld_coefficient_mJ_per_K2_per_mol_of_atoms": 1.0, "density_g_per_cm3": 6.64, "volume_Å3_per_atom": 22.79, "magnetic_order": "none", "formation_energy_with_spin_orbit_eV_per_atom": -0.242, "band_gap_with_spin_orbit_eV": 0.0, "states_at_fermi_level_with_spin_orbit_per_eV_per_atom": 0.43, "dimensions_of_bonding": 3, "is_polar": false, "nearest_neighbours_Å": {"Pd–Sn": 2.7, "Mg–Pd": 2.72, "Mg–Sn": 3.09}, "neighbours": {"Mg1": "4 Pd at 2.80 Å and 6 Sn (4 at 3.09 and 2 at 3.20 Å) [1 more Sn at 3.46 Å]", "Mg2": "2 Pd at 2.72 Å (107° apart) and 7 Sn (4 at 3.09, 2 at 3.11 and 1 at 3.19 Å)", "Pd1 and Pd2": "4 Sn at 2.78 Å, 4 Mg at 2.80 Å and 4 Pd at 3.09 Å", "Pd3": "4 Sn at 2.70 Å and 4 Mg at 2.72 Å", "Sn1 and Sn2": "2 Mg at 3.11 to 3.20 Å and 6 Sn at 3.13 to 3.26 Å", "Sn3": "2 Pd at 2.70 Å (108° apart), 5 Mg (4 at 3.09 and 1 at 3.19 Å) and 2 Sn at 3.13 Å", "Sn4": "4 Pd at 2.78 Å, 4 Mg at 3.09 Å and 2 Sn at 3.23 Å [1 more Mg at 3.46 Å]"}, "lowest_mixture_of_other_formulas": [{"formula": "MgPdSn", "space_group": "F-43m", "share_of_atoms": 0.6, "formation_energy_eV_per_atom": -0.55, "structure_is_from": "OQMD"}, {"formula": "Sn", "share_of_atoms": 0.3}, {"formula": "Mg2Sn", "space_group": "Fm-3m", "share_of_atoms": 0.1, "formation_energy_eV_per_atom": -0.26, "structure_is_from": "the Materials Project"}], "energy_above_that_mixture_meV_per_atom": 111}, "notes_on_the_results": {"notes": ["No moments survive from a start with parallel spins."]}, "run_times": {"relaxation_and_ground_state": ["The learned potential PET-MAD, first guess at the structure, which DFT may not use (15 atoms): 13 s on 4 vCPUs (AMD EPYC).", "r²SCAN single point, 3 runs (15 atoms): from 16 s (32 k-points, spin-polarised) to 31 s (98 k-points, light settings) on 4 vCPUs, summing to 69 s.", "r²SCAN relaxation, 3 runs (15 atoms): from 15 s (256 k-points, 4 steps) to 29 s (128 k-points, 6 steps) on 16 vCPUs, summing to 60 s.", "r²SCAN single point with band energies (15 atoms, 243 k-points, bands at 100 k-points): 44 s on 16 vCPUs (Intel Xeon).", "r²SCAN single point with density of states (15 atoms, 50 k-points, 400-point k-mesh for the density of states): 16 s on 16 vCPUs (Intel Xeon).", "r²SCAN+SOC single point with density of states (15 atoms, 50 k-points, 400-point k-mesh for the density of states): 56 s on 16 vCPUs (Intel Xeon).", "Together these used 52 vCPU-minutes."]}}